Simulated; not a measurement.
{"fragment": "SiH3Cl", "formula": "SiH3Cl", "covered_by": "O*, 23 in the cell, or 17.0 a nm²", "face": "Mo₃Si(110)", "about": "Part of a network of reactions for the thermal atomic layer deposition of Mo3Si on itself. The slab was cut from the crystal at rev-vdW-DF2's lattice (a = 4.891 Å), and is 6.7 Å thick, with its lowest 44% of atoms held and Si outermost. In rev-vdW-DF2 it had the lowest surface energy of 15 endings of 5 low-index faces that aren't polar, each in its smallest cell, at chemical potentials midway between those of the film's equilibria with its two neighbouring solids. In rev-vdW-DF2's tests of this slab with Cl, CO and an adatom, a finer k-mesh than the energies' moved an energy of adsorption by up to 0.008 eV (0.5%), a wider cell (where the site was the same) by 0.005 eV (0.3%), and more held layers by 0.05 eV (3.1%), where the percentages are of those energies' mean size.", "method": "Plane-wave PAW DFT in our DFT code. rev-vdW-DF2 made the structures and vibrations, from starts that learned potentials proposed, and r²SCAN+rVV10, optB88-vdW and RPBE are single points on those structures. optB88-vdW is close kin to rev-vdW-DF2, so their agreement shows little. RPBE has no dispersion, so it binds large fragments too weakly, to the slab and to each other. A star marks what is adsorbed. Energies are electronic, with no zero-point energy unless they say so. PET-MAD ran with D3 dispersion. The slab is Mo48Si24, with its lowest 32 atoms held, in a cell of 1.35 nm² by 25 Å, with a dipole correction. Its k-mesh is 2×2 shifted for structures and 3×3 shifted for energies, which are extrapolated from a Gaussian smearing of 0.2 eV. Each energy had a search for lower electronic states. rev-vdW-DF2's also tested for a magnet, and the other methods have spin only where it found one. In a bond or a structure the slab's atoms are marked (s) and the layer's (l), and z is from the slab's highest atom under the layer alone. Atoms count as bonded within 1.22 times the sum of their covalent radii plus 0.1 Å, and hollows of different stacking aren't told apart. Wavenumbers are with the slab held still, so by the reduced mass the stretch of a bond to one of its atoms is too low, by up to about half where that atom is much the lighter. The layer is held still too, so the stretch of a heavy atom's bond to one of its light atoms can be several times too low. The layer's copies are spectators, and whatever the equation names is added to them. Every structure has that same count, which stay whole on the slab but are arranged anew, and its energy is taken against the layer alone, as its own search arranged it, which needn't be the lowest way. What is added can squeeze the spectators into the rest of a small cell, which can cost more than on a wide face at this coverage. Only a metal atom that is added, bare or in a complex, may bond to spectators, and not if one of its ligands is their like. Any other bond to one counts as another species, and so as another step. Whether such a layer would form, or last at a process's temperature, isn't tested here.", "the_layer_alone_in_rev-vdW-DF2": {"copies_by_their_bonds": {"O to 2 Mo and 1 Si": 15, "O to 1 Mo and 1 Si": 3, "O to 2 Si": 2, "O to 1 Mo and 2 Si": 1, "O to 4 Mo and 1 Si": 1, "O to 3 Mo and 1 Si": 1}, "copies_under_a_slab_atom": 3, "it_rebuilds_the_face": "It moves atoms of the slab by up to about 1.2 Å."}, "known_errors": ["Against 9 binding energies of H, O and small molecules on Ru, Rh and Ir, derived from measurements, the mean absolute error was 0.33 eV (29% of the mean size) in rev-vdW-DF2, 0.49 (43%) in r²SCAN+rVV10, 0.33 (29%) in optB88-vdW and 0.29 (25%) in RPBE. In rev-vdW-DF2, all of them were too strong. RPBE's error is mostly that of NH₃ and two alkanes, which it binds too weakly or not at all. In rev-vdW-DF2, 7 differences between them of over 0.2 eV (0.61 on average) were 25% off, and 100% had the right sign. So rev-vdW-DF2 missed our pass mark (0.2 eV and 25%, with differences under 50% off and 85% right in sign). Trends between faces are barely tested. No measured case had a halogen, a precursor or a large ligand, or was on Mo or a compound.", "That check is of clean faces. Among spectators only two values were checked, water's binding among O on Ru and CO's barrier to burning among O on Rh (with 0.44 of a layer, against the measured 0.5), and the mean absolute error was 0.18 eV (20% of the mean size) in rev-vdW-DF2, 0.33 (37%) in r²SCAN+rVV10, 0.18 (21%) in optB88-vdW and 0.27 (30%) in RPBE. These are too few for a pass.", "A lower arrangement may exist. A fragment that is no step's reactant has seldom had such a start.", "Of 161 random states and tops on covered faces, a search twice as long from another seed found one lower by over 0.1 eV for 29 (18%), by 1.12 eV at most, and only a higher one for 25. It found one for 1 of the 2 that had none.", "In 14 random cases with no spin in the narrower cells, VASP's r²SCAN+rVV10 gave the saddles' heights over their two ends within 0.008 eV of this program's on average (1.0% of their mean size), and 0.04 eV at worst."], "search": "The learned potential PET-MAD relaxed 112 starts, and then 96 changes to the lowest. The starts brought the free molecule down onto the layer or into a hole in it, or took its poses from the clean face, so a lower form may lie behind a barrier. Some were set aside, as two spectators came within bonding distance (33 starts); one of the slab's atoms left its site (10 starts); it bonded to a spectator (8 starts); it broke up (3 starts). Another learned potential relaxed the lowest again. DFT relaxed 4 of the proposed structures.", "reaction": "SiH3Cl(g) → SiH3Cl*", "its_energy_eV": {"covered": {"r²SCAN+rVV10": -0.38, "optB88-vdW": -0.44, "RPBE": 0.14, "signs": "differ, but only by RPBE's"}, "clean": {"rev-vdW-DF2": -1.57, "r²SCAN+rVV10": -1.69, "optB88-vdW": -1.43, "RPBE": -0.9}}, "rise_from_the_clean_face_eV": {"r²SCAN+rVV10": 1.31, "optB88-vdW": 0.99, "RPBE": 1.03, "signs": "agree"}, "in_rev-vdW-DF2": {"bonded": "no bond to the slab", "bonded_on_the_clean_face": "Si to 2 Mo and 2 Si; H to 1 Mo (×2)", "bonds_to_the_slab_Å": "none, and the nearest contact is 2.31 Å", "own_bonds_Å": {"Si1–H2": 1.48, "Si1–H3": 1.5, "Si1–H4": 1.48, "Si1–Cl5": 2.06}, "bader_charge_e": 0.06, "bader_charges_e": {"Si1": 2.69, "H2": -0.63, "H3": -0.64, "H4": -0.63, "Cl5": -0.74}, "work_function_eV": {"the_layer_alone": 6.63, "with_it": 6.25}, "wavenumbers_cm-1": "21 39 54 56 102 253 526 635 647 893 911 942 2078 2202 2221", "to_the_nearest_spectators_Å": ["H3–O(l) 2.61", "H3–O(l) 2.66", "Cl5–O(l) 3.27"], "structure_Å": "Si1 0.00 0.00 3.14; H2 1.41 0.44 3.12; H3 -0.22 -1.07 2.12; H4 -0.41 -0.53 4.47; Cl5 -1.22 1.59 2.65; O(l) -0.66 -0.82 -0.45; O(l) 0.60 -3.20 0.74; O(l) -1.65 2.65 -0.41"}, "notes": ["SiH3Cl* is bound differently on the clean face (Si to 2 Mo and 2 Si; H to 1 Mo (×2)), so the two faces' values are of unlike states."], "doubts": ["Some of these results are doubtful; see the notes after them."], "notes_on_the_results": {"doubts": ["SiH3Cl*, with the layer, moves an atom of the slab by about 1.69 Å, so it doesn't simply lie on the face as that was cut.", "On PET-MAD 34 of 112 starts of SiH3Cl* broke up, so it may split where it reaches the slab, as most of those starts put it in a ready hole in the layer. Its state is only the lowest that stayed whole."]}, "run_times": ["a search for a fragment's layers with the learned potential PET-MAD (104 atoms): 3,660 s on 16 vCPUs (AMD EPYC).", "anneals by molecular dynamics, and relaxations with a learned potential, and not DFT (95 atoms): 125 s on one shared H100.", "relaxations with a learned potential, and not DFT, 2 runs (95 to 100 atoms): 1 to 3 s each on one shared H100.", "rev-vdW-DF2 relaxation of a slab in our DFT code, 9 runs (95 to 100 atoms): 105 to 325 s each on 16 vCPUs (AMD EPYC, Intel Xeon).", "rev-vdW-DF2 single point on a slab in our DFT code, with a search for lower electronic states, 6 runs (95 to 100 atoms): 63 to 1,166 s each on 16 vCPUs (AMD EPYC, Intel Xeon).", "a search for a fragment's poses with the learned potential PET-MAD (77 atoms): 253 s on 16 vCPUs (AMD EPYC).", "a search for a fragment's poses among spectators with the learned potential PET-MAD (100 atoms): 1,604 s on 16 vCPUs (AMD EPYC).", "r²SCAN+rVV10 single point on a slab in our DFT code, with a search for lower electronic states, 3 runs (95 to 100 atoms): 196 to 768 s each on 16 vCPUs (AMD EPYC, Intel Xeon).", "optB88-vdW single point on a slab in our DFT code, with a search for lower electronic states, 3 runs (95 to 100 atoms): 63 to 86 s each on 16 vCPUs (AMD EPYC).", "RPBE single point on a slab in our DFT code, with a search for lower electronic states, 3 runs (95 to 100 atoms): 45 to 66 s each on 16 vCPUs (AMD EPYC, Intel Xeon).", "rev-vdW-DF2 force constants of an adsorbate by finite differences in our DFT code (100 atoms): 397 s on 16 vCPUs (AMD EPYC)."]}